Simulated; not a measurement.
{"formula": "KNaSe", "space_group": "Pnma", "property": "Bader charges", "method": {"name": "r²SCAN+rVV10, with Bader's analysis of the density", "program": "our DFT code", "known_error": "In our tests on over 100 crystals, our DFT code's and VASP's mean charges of an element differed by 0.01 e in the median, and by about 0.3 e at most, in perchlorates, where our DFT code's match a calculation with all the electrons."}, "notes": ["A Bader charge is not an oxidation state: in a salt it's usually smaller, and in an alloy it also counts how the atoms share the space.", "Our own script averages the atoms' charges, and gives any maximum of the density on a bond between two like atoms of a non-metal or metalloid to those atoms.", "The remaining notes are on the crystal's structure and ground state.", "The gap in r²SCAN+rVV10 is typically 20 to 30% too narrow, by our tests."], "structure": {"cell": {"a": 8.005, "b": 4.789, "c": 8.571}, "sites": [["K", "4c", 0.0108, 0.25, 0.1867], ["Na", "4c", 0.1471, 0.25, 0.5758], ["Se", "4c", 0.2801, 0.25, 0.8958]], "relaxed_in": "r²SCAN+rVV10", "starting_structure": "a measured one from the Crystallography Open Database"}, "values": {"mean_charges_e": {"K": 0.77, "Na": 0.82, "Se": -1.59}, "mean_basin_volumes_Å3": {"K": 22.6, "Na": 10.3, "Se": 49.3}}, "ground_state": {"method": "r²SCAN+rVV10", "program": "our DFT code", "energy_above_hull_meV_per_atom": 0, "magnetic_order": "none"}, "run_times": {"this_property": ["Our DFT code, r²SCAN+rVV10 single point with Bader charges (12 atoms, 128 k-points): 38 s on 4 vCPUs (AMD EPYC)."]}}